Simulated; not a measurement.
{"material": "amorphous Hf₆₀Al₁₆Zr₁₆Si₈ oxide", "nominal_atomic_percent": {"Al": 5.48, "Hf": 20.55, "O": 65.75, "Si": 2.74, "Zr": 5.48}, "how_its_cells_were_made": "The learned potential PET-MAD-S 1.6 cooled 6 melts of about 101 atoms (starting temperature 4200 to 4500 K) at 93 to 99 K/ps, with its pressure corrected to DFT's, to 45% of their starting temperature, and then to 300 K in a few ps. VASP, in r²SCAN+rVV10 without spin, then relaxed each glass's atoms and volume at 0 K. Springs kept the hot anions from pairing. So fast a quench leaves more disorder than a real glass has, and the composition may really crystallise or unmix.", "cell": "Number 3 of 6. One cell's values scatter about the glass's.", "atoms_in_the_cell": {"Al": 4, "Hf": 20, "O": 64, "Si": 3, "Zr": 6}, "structure": {"method": "A learned potential's quench, last relaxed in r²SCAN+rVV10 by our DFT code.", "cubic_cell_side_angstrom": 10.505, "positions_angstrom": {"Al": [[9.82, 1.7, 2.83], [7.19, 8.33, 7.61], [8.72, 5.94, 8.12], [9.25, 6.9, 0.8]], "Hf": [[8.81, 4.09, 0.53], [8.71, 9.54, 2.14], [5.44, 3.85, 4.13], [1.08, 3.99, 6.29], [10.05, 9.49, 7.93], [7.9, 10.45, 5.41], [1.26, 0.47, 5.47], [6.19, 8.89, 0.52], [1.39, 8.05, 0.33], [9.7, 7.6, 5.31], [3.72, 6.78, 5.75], [0.96, 1.84, 8.95], [3.49, 8.27, 2.73], [4.65, 9.93, 5.77], [6.52, 7.37, 4.15], [8.61, 4.86, 3.82], [5.67, 2.91, 10.4], [3.82, 2.54, 7.47], [2.56, 2.75, 3.24], [1.56, 5.7, 2.88]], "O": [[5.93, 2.8, 2.21], [2.45, 7.05, 4.1], [6.76, 4.56, 0.43], [2.05, 3.72, 8.27], [2.85, 10.13, 4.8], [10.07, 9.7, 5.62], [5.32, 1.0, 0.26], [10.44, 5.55, 7.58], [10.18, 8.24, 1.59], [2.06, 6.53, 9.06], [3.27, 1.44, 1.9], [9.69, 3.87, 5.34], [4.57, 0.81, 7.11], [2.17, 2.25, 6.03], [0.72, 6.08, 0.79], [0.87, 7.96, 6.88], [1.11, 0.28, 7.49], [6.97, 6.49, 7.92], [7.84, 2.3, 10.34], [8.88, 0.51, 3.68], [4.42, 5.97, 7.62], [3.02, 8.88, 9.79], [9.51, 0.84, 1.28], [8.94, 7.64, 7.29], [4.63, 8.26, 4.48], [9.11, 3.24, 2.51], [4.29, 2.14, 4.08], [4.5, 9.62, 1.55], [2.05, 9.28, 1.78], [8.11, 6.37, 5.16], [4.04, 4.27, 0.19], [8.17, 1.73, 6.19], [2.95, 6.74, 1.51], [6.79, 10.05, 2.2], [5.23, 7.02, 10.48], [8.14, 4.23, 7.58], [7.75, 7.81, 1.19], [3.81, 8.39, 6.93], [8.11, 9.9, 7.44], [6.06, 0.31, 4.56], [0.18, 3.42, 10.19], [5.96, 8.81, 8.87], [2.09, 5.78, 6.5], [10.27, 2.73, 7.34], [7.92, 9.98, 10.46], [0.87, 1.59, 3.69], [5.51, 3.33, 8.41], [6.52, 8.7, 5.97], [8.98, 5.56, 1.92], [8.94, 5.83, 9.88], [3.1, 1.73, 9.25], [1.8, 3.94, 1.76], [4.53, 3.81, 6.03], [3.96, 4.73, 3.04], [5.43, 7.45, 2.39], [6.66, 5.38, 3.1], [9.63, 0.8, 9.06], [10.38, 6.22, 4.01], [8.33, 8.56, 4.01], [1.66, 4.27, 4.34], [7.16, 3.89, 5.21], [1.24, 0.54, 10.42], [10.45, 8.34, 9.48], [5.48, 5.97, 5.26]], "Si": [[1.21, 6.58, 7.65], [8.67, 0.88, 10.34], [8.84, 3.12, 6.57]], "Zr": [[6.12, 4.83, 7.04], [1.94, 4.62, 10.31], [3.15, 0.26, 0.24], [5.29, 0.95, 2.56], [4.29, 7.59, 8.82], [5.22, 5.6, 1.45]]}}, "density": {"method": "The volume that VASP's r²SCAN+rVV10 gave after the learned potential's quench.", "known_error": "It was 4% from the measured density (root mean square) in 45 oxide glasses and dense films.", "g_per_cm3": 7.64}, "thermal_conductivity": {"method": "Calculated by the harmonic theory of Allen and Feldman, in r²SCAN+rVV10 without spin, by our plane-wave PAW DFT code. That relaxed the cell's atoms again at its volume, to 0.003 eV/Å, and found its force constants by perturbation theory, at 500 eV and Γ. They were interpolated to 4×4×4 wavevectors, with the long-ranged forces of the Born charges. A mode's diffusivity sums its couplings to the others by the heat flux, and we gave that sum's delta function a Gaussian's standard deviation of 1.3 meV, which is four spacings of the lower half of the modes. The modes have Bose–Einstein statistics, and the structure is frozen at every temperature. Anharmonicity, the long free paths of sound waves, any electrons' heat and a film's interfaces are left out.", "known_error": "It usually reads low, and it failed its check on films. For about 55 bulk oxide glasses at room temperature, it gave a median 0.8 of the measured value, and 0.65 to 1.1 for eight in ten. About a quarter of those were measured as diffusivities, which we multiplied by our own heat capacities. For 19 oxide and nitride films the median was 0.8 too, but that range was 0.5 to 1.6, and it predicted the changes between one laboratory's films no better than assuming none. In–Zn and In–Ga–Zn oxides read 0.45 to 0.75, and no oxide of Hf or Zr could be checked. Other temperatures are nearly unchecked, and the cold values can be much lower still, as Si₃N₄'s was at 100 K.", "at_300_k_w_per_m_k": 0.863, "along_x_y_and_z_at_300_k_w_per_m_k": [0.898, 0.835, 0.855], "by_temperature_w_per_m_k": {"100 K": 0.389, "150 K": 0.558, "200 K": 0.691, "250 K": 0.79, "300 K": 0.863, "400 K": 0.954, "500 K": 1.01, "600 K": 1.04}}, "dielectric_response": {"method": "Perturbation theory in r²SCAN+rVV10 by our DFT code, on a shifted 2×2×2 mesh, with the ions' part from the harmonic modes at Γ. One soft mode can dominate that part in a cell.", "known_error": "These weren't themselves checked against measurements. In 356 oxide cells both constants were a median 2% above those of a method in VASP, whose static constant erred by about 25% against measured oxides. That one was 1.6 to 1.8 times too high for five of nine films with much La or Zr, and only 0.4 to 0.6 of the four highest measured constants, those of Nb₂O₅, SrTa₂O₆, LaLuO₃ and a bismuth borate.", "electronic_dielectric_constant": 4.15, "static_dielectric_constant": 17.6, "mean_born_charges_e": {"Al": 3.08, "Hf": 4.89, "O": -2.36, "Si": 3.68, "Zr": 5.03}}, "run_times": ["r²SCAN+rVV10 relaxation, perturbation theory with a field and Allen–Feldman sums in our DFT code (97 atoms): 598 s on 16 vCPUs (AMD EPYC)."]}